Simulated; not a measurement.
{"formula": "FePt7Cu4", "space_group": "C2/m", "property": "orbital make-up of the electronic states", "method": {"name": "r²SCAN, with Löwdin's projections of the states", "program": "our DFT code", "known_error": "In our tests on 61 crystals, our DFT code and VASP agreed within 0.05 eV on a centre and 1 point on a share nine times in ten, but another choice of orbitals often changes a share by 10 to 60% of itself, and typically moves a centre by 0.1 eV, or by 0.3 for an early metal's d and 0.7 for a metal's p."}, "notes": ["Our DFT code projects the states on free atoms' orbitals, made orthogonal by Löwdin's method, and our own script averages over energy, so counts and shares are approximate.", "A shell's centre is the mean energy of the middle 80% of its filled states, over all its element's atoms, and its marks are the means around their 10% and 90% points. Its count includes its share of the bonds, so a formally empty shell has one too.", "Energies are from the Fermi level, and states are counted down to −12 eV. A shell may have gaps between its marks, so its centre is a mean and needn't be a level. Weight in a distant band can pull a mark far out, and the centre too.", "Densities of states are of both spins, and are converged to about 5%, except beside narrow peaks and in dips. Those at the Fermi level are averaged over about 0.1 eV, so beside a steep edge they take in its tail.", "The rest of the states lies in shells that aren't named, such as most elements' outer s, or in no orbital, as between the atoms. Most metals' empty p shells aren't projected on, so their neighbours' counts and shares take in part of that weight.", "These states are calculated without spin–orbit coupling, which would split Pt 5d.", "The remaining notes are on the crystal's structure and ground state.", "r²SCAN puts the magnetic metals Cr, Fe and Co too low in energy beside many of their compounds, so one that has been made can seem unstable, most of all where that element is among its competing phases.", "r²SCAN can give a metal moments that are too large, or that the real one lacks, and can choose the wrong order."], "structure": {"cell": {"a": 8.377, "b": 3.867, "c": 10.772, "beta": 106.38}, "sites": [["Fe", "2a", 0, 0, 0], ["Pt", "2c", 0, 0, 0.5], ["Pt", "4i", 0.0042, 0, 0.243], ["Pt", "4i", 0.3358, 0, 0.3387], ["Pt", "4i", 0.3375, 0, 0.0792], ["Cu", "4i", 0.3265, 0, 0.8286], ["Cu", "4i", 0.3328, 0, 0.5852]], "relaxed_in": "r²SCAN", "starting_structure": "a calculated one from the Alexandria database"}, "values": {"filled_shells": {"Fe 3d": {"electrons_per_atom": 6.4, "centre_eV": -4.15, "lower_mark_eV": -6.0, "upper_mark_eV": -1.5}, "Pt 5d": {"electrons_per_atom": 9.1, "centre_eV": -3.42, "lower_mark_eV": -5.9, "upper_mark_eV": -0.8}, "Cu 3d": {"electrons_per_atom": 9.7, "centre_eV": -2.54, "lower_mark_eV": -4.4, "upper_mark_eV": -1.2}}, "states_at_the_fermi_level_per_eV_per_atom": 0.53, "mean_states_per_eV_per_atom_in_ranges_from_the_fermi_level": {"−1.5 to 0 eV": 1.2, "−0.3 to 0 eV": 0.63, "0 to 0.3 eV": 0.55, "0 to 1.5 eV": 0.54}, "shares_at_the_fermi_level_percent": {"Pt 5d": 64, "Cu 3d": 12, "Fe 3d": 7, "the rest": 17}, "states_at_the_fermi_level_per_eV_per_atom_of_its_element": {"Fe 3d": 0.47, "Pt 5d": 0.57, "Cu 3d": 0.19}}, "ground_state": {"method": "r²SCAN", "program": "our DFT code", "energy_above_hull_meV_per_atom": 45, "magnetic_order": "ferromagnetic"}, "notes_on_the_results": {"notes": ["Within 1.5 eV of the Fermi level the density of states, per eV and atom and averaged over about 0.1 eV, is highest (1.79) at −1.40 eV. Within 1.5 eV of the Fermi level it is lowest (0.35) at the upper end of that range."]}, "run_times": {"this_property": ["Our DFT code, r²SCAN single point with density of states (12 atoms, 10×10×10 k-mesh, 19×19×19 k-mesh for the density of states, spin-polarised): 4.5 min on 16 vCPUs (AMD EPYC)."]}}